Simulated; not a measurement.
{"formula": "NbNi4Au", "space_group": "F-43m", "property": "orbital make-up of the electronic states", "method": {"name": "r²SCAN, with Löwdin's projections of the states", "program": "our DFT code", "known_error": "In our tests on 61 crystals, our DFT code and VASP agreed within 0.05 eV on a centre and 1 point on a share nine times in ten, but another choice of orbitals often changes a share by 10 to 60% of itself, and typically moves a centre by 0.1 eV, or by 0.3 for an early metal's d and 0.7 for a metal's p."}, "notes": ["Our DFT code projects the states on free atoms' orbitals, made orthogonal by Löwdin's method, and our own script averages over energy, so counts and shares are approximate.", "A shell's centre is the mean energy of the middle 80% of its filled states, over all its element's atoms, and its marks are the means around their 10% and 90% points. Its count includes its share of the bonds, so a formally empty shell has one too.", "Energies are from the Fermi level, and states are counted down to −12 eV, or −17 for Nb 4d. A shell may have gaps between its marks, so its centre is a mean and needn't be a level. Weight in a distant band can pull a mark far out, and the centre too.", "Densities of states are of both spins, and are converged to about 5%, except beside narrow peaks and in dips. Those at the Fermi level are averaged over about 0.1 eV, so beside a steep edge they take in its tail.", "The rest of the states lies in shells that aren't named, such as most elements' outer s, or in no orbital, as between the atoms. Most metals' empty p shells aren't projected on, so their neighbours' counts and shares take in part of that weight.", "These states are calculated without spin–orbit coupling, which would split Au 5d."], "values": {"filled_shells": {"Nb 4d": {"electrons_per_atom": 4.4, "centre_eV": -3.23, "lower_mark_eV": -6.3, "upper_mark_eV": -1.1}, "Ni 3d": {"electrons_per_atom": 8.9, "centre_eV": -2.19, "lower_mark_eV": -4.1, "upper_mark_eV": -0.8}, "Au 5d": {"electrons_per_atom": 9.6, "centre_eV": -5.53, "lower_mark_eV": -6.5, "upper_mark_eV": -2.5}}, "states_at_the_fermi_level_per_eV_per_atom": 0.6, "mean_states_per_eV_per_atom_in_ranges_from_the_fermi_level": {"−1.5 to 0 eV": 1.56, "−0.3 to 0 eV": 0.61, "0 to 0.3 eV": 0.82, "0 to 1.5 eV": 0.85}, "shares_at_the_fermi_level_percent": {"Ni 3d": 76, "Nb 4d": 12, "Au 5d": 1, "the rest": 11}, "states_at_the_fermi_level_per_eV_per_atom_of_its_element": {"Nb 4d": 0.41, "Ni 3d": 0.68, "Au 5d": 0.052}}, "structure": {"cell": {"a": 6.682}, "sites": [["Nb", "4a", 0, 0, 0], ["Ni", "16e", 0.6251, 0.6251, 0.6251], ["Au", "4c", 0.25, 0.25, 0.25]], "relaxed_in": "r²SCAN", "starting_structure": "a calculated one from the Alexandria database"}, "ground_state": {"method": "r²SCAN", "program": "our DFT code", "energy_above_hull_meV_per_atom": 0, "magnetic_order": "none"}, "notes_on_the_results": {"notes": ["Within 1.5 eV of the Fermi level the density of states, per eV and atom and averaged over about 0.1 eV, is highest (3.28) at −1.20 eV. It stays above half of that from −1.38 to −0.83 eV. Within 1.5 eV of the Fermi level it is lowest (0.41) at +0.90 eV."]}, "run_times": {"this_property": ["Our DFT code, r²SCAN single point with density of states (6 atoms, 9×9×9 k-mesh, 17×17×17 k-mesh for the density of states): 41 s on 4 vCPUs (AMD EPYC)."]}}